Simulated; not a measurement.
{"material": "amorphous Al₀.₉Zn₀.₁O₁.₄₅ on monolayer WS₂", "family": "amorphous insulators on monolayer channels", "design": {"channel": "WS2", "host": "Al", "guest": "Zn", "share": 0.1, "nitrogen": 0}, "what": "one periodic stack of amorphous Al₀.₉Zn₀.₁O₁.₄₅ and monolayer WS₂, with two interfaces", "formula": "Al50W12Zn6H8O85S24", "method": "A stack is periodic, with one perfect trigonal prismatic sheet of 12 formula units between the two faces of a film of the insulator. The film was melted and quenched alone by the learned potential PET-MAD, with every mass set to 25 u, and four hydrogens on each face, which extra anions balance (two H₂O in an oxide). Restraints kept it within 21 Å, the anions apart, and each hydrogen on an anion near its face. That potential, with D3's dispersion, laid the sheet on the film and set the stack's height. Then r²SCAN+rVV10 relaxed its atoms for up to about eight steps at Γ, and r²SCAN at one other k-point lined up the sheet and the film's middle by the potentials at their atoms. The insulator's edges are medians over 6 cells of the glass alone, which PET-MAD quenched and r²SCAN relaxed. They are from PBE0 with 1/ε∞ of exact exchange, in one snapshot of PET-MAD's zero-point and 300 K vibrations. The sheet is cut from the 2H crystal, as r²SCAN+rVV10 relaxes that. Its edges are the free sheet's in HSE06, each moved as spin–orbit coupling moves r²SCAN's. The code is our DFT code, but for the crystal, the spin–orbit shifts and the glass's ε∞, which are VASP's.", "check_against_measurements": {"summary": "This method failed its check, against 20 barriers for holes by photoemission on MoS₂ and WS₂ of one or more layers. A change of insulator was 1.31 eV off (root mean square), where 0.5 was allowed and predicting no change gives 1.28. The values were 1.0 eV off, and the worst, one each of TiO₂ and ZnO, 2.5 eV. Three changes of channel on silica were 0.95 eV off, against 0.57. Six conduction edges by internal photoemission were from 0.4 eV too low to 1.4 eV too high. These figures are from before hydrogen was tethered to the anions in the melt. The channel's gap, which the barrier for electrons subtracts, is unchecked, as are the density, the permittivity and the bonds.", "properties": {}}, "caveats": ["The barriers rest on the dipoles of the film's faces, which the potential and the assumed amount of hydrogen set, and the standard errors leave that out. The potential feels no long-range field, and nothing keeps a film unpolarised. So a stack's barriers are for the film's middle, between faces whose own can differ by 2 eV. An insulator that is grown on a sheet may meet it quite differently, and its screening of the sheet's gap isn't included.", "A stack has a gap if r²SCAN gives it over 0.3 eV at its one k-point. The others are averaged in, and the mean is unsound if they are the majority.", "By our own rule, a cell is partly crystallised if its cations' strongest Bragg peak is over half a perfect crystal's. Glassy ones have 0.15 to 0.4 of it, and some lie between.", "The hybrid's gaps of these glasses can miss those of real films by about 2 eV either way. Silica's is 9.9 eV against a measured 8.9 (Afanas'ev and Stesmans, 2000).", "The quick quench leaves defects in some films, such as molecules of water, or silicon with under four anions."], "against_photoemission": "This very pair wasn't compared. In the check's Al₂O₃ on monolayer WS₂, the barrier for holes is 0.32 eV above one group's measured value. This design may miss by another amount.", "this_stack": {"electron_barrier_ev": 1.937, "hole_barrier_ev": 2.795, "r2scan_gap_at_one_k_point_ev": 2.469}, "mean_of_all_stacks": {"electron_barrier_ev": 1.627, "hole_barrier_ev": 3.103, "percent_with_a_gap": 100.0}, "partly_crystallised": false, "strongest_bragg_peak_of_the_cations": 0.204, "closest_pair_across_without_hydrogen": {"atoms": "S–O", "angstrom": 3.0}, "hydrogens_on_no_anion": 0, "quench_ps": 15.0, "structure_from_learned_potential": {"lattice_angstrom": [[10.97, 0.0, 0.0], [-5.485, 9.5, 0.0], [0.0, 0.0, 26.74]], "sites_fractional": [["W", 0.2014, 0.6769, 0.0588], ["S", 0.8694, 0.346, 0.999], ["S", 0.8695, 0.3457, 0.116], ["W", 0.3686, 0.0122, 0.0581], ["S", 0.0374, 0.679, 1.0], ["S", 0.0348, 0.6786, 0.1168], ["W", 0.2029, 0.1785, 0.0567], ["S", 0.8695, 0.8452, 0.999], ["S", 0.8687, 0.8455, 0.1158], ["W", 0.3692, 0.5118, 0.0571], ["S", 0.0359, 0.1788, 0.9986], ["S", 0.0366, 0.1789, 0.1152], ["W", 0.5373, 0.8452, 0.0584], ["S", 0.2026, 0.5126, 0.9992], ["S", 0.2028, 0.51, 0.1163], ["W", 0.5366, 0.3456, 0.0564], ["S", 0.2031, 0.0111, 0.9989], ["S", 0.2028, 0.0139, 0.1159], ["W", 0.7025, 0.6788, 0.0573], ["S", 0.3692, 0.3456, 0.9981], ["S", 0.3712, 0.3454, 0.1142], ["W", 0.8689, 0.012, 0.0573], ["S", 0.5358, 0.679, 0.9991], ["S", 0.5354, 0.6768, 0.116], ["W", 0.7034, 0.1786, 0.0575], ["S", 0.3685, 0.8432, 0.0016], ["S", 0.3694, 0.846, 0.1165], ["W", 0.8698, 0.512, 0.0577], ["S", 0.5361, 0.177, 0.9994], ["S", 0.5362, 0.1803, 0.1156], ["W", 0.0363, 0.8457, 0.0578], ["S", 0.7043, 0.513, 0.999], ["S", 0.7017, 0.5117, 0.1154], ["W", 0.0357, 0.3454, 0.0573], ["S", 0.7017, 0.0112, 0.9992], ["S", 0.7038, 0.0131, 0.1163], ["Al", 0.644, 0.1286, 0.7061], ["O", 0.219, 0.0084, 0.8331], ["Al", 0.1253, 0.5305, 0.482], ["Al", 0.5086, 0.3149, 0.5435], ["Al", 0.9696, 0.0912, 0.3148], ["Al", 0.1372, 0.6762, 0.2673], ["O", 0.3358, 0.2379, 0.5124], ["O", 0.5055, 0.5225, 0.4743], ["O", 0.5002, 0.6884, 0.5816], ["O", 0.7578, 0.9772, 0.5762], ["Al", 0.8666, 0.7573, 0.6705], ["Al", 0.1967, 0.2428, 0.2663], ["O", 0.2094, 0.645, 0.4324], ["Al", 0.7375, 0.5532, 0.8646], ["O", 0.2451, 0.4528, 0.6151], ["O", 0.9847, 0.8436, 0.3566], ["Zn", 0.347, 0.1664, 0.6844], ["O", 0.2507, 0.3211, 0.8606], ["O", 0.4875, 0.6211, 0.2942], ["O", 0.0568, 0.7773, 0.278], ["O", 0.4309, 0.8772, 0.6405], ["Al", 0.3927, 0.1734, 0.3304], ["O", 0.2392, 0.7324, 0.7284], ["O", 0.7667, 0.7294, 0.2862], ["Al", 0.3533, 0.344, 0.7541], ["O", 0.7781, 0.7345, 0.5491], ["Al", 0.3346, 0.3853, 0.4812], ["O", 0.5371, 0.9651, 0.7378], ["O", 0.0916, 0.4791, 0.856], ["O", 0.964, 0.9973, 0.7859], ["O", 0.7757, 0.3678, 0.4196], ["O", 0.0444, 0.2567, 0.2826], ["Al", 0.872, 0.09, 0.7781], ["Al", 0.5668, 0.8623, 0.6058], ["O", 0.482, 0.3394, 0.7977], ["O", 0.2683, 0.6906, 0.5342], ["Al", 0.3775, 0.8685, 0.5137], ["Al", 0.15, 0.1165, 0.4086], ["Al", 0.3716, 0.0459, 0.8601], ["O", 0.2425, 0.0701, 0.3682], ["O", 0.0217, 0.3457, 0.4471], ["Al", 0.6273, 0.6262, 0.5817], ["O", 0.9694, 0.4192, 0.5926], ["O", 0.0128, 0.4129, 0.6874], ["O", 0.2373, 0.1589, 0.7429], ["O", 0.9888, 0.1765, 0.6287], ["Al", 0.9497, 0.4966, 0.8399], ["Al", 0.1484, 0.3734, 0.8276], ["O", 0.7249, 0.2811, 0.7465], ["O", 0.3104, 0.7894, 0.2378], ["O", 0.4249, 0.7886, 0.8171], ["O", 0.0571, 0.4401, 0.3563], ["Zn", 0.3279, 0.6313, 0.7706], ["Al", 0.3188, 0.5781, 0.5616], ["Al", 0.6232, 0.7232, 0.6926], ["O", 0.769, 0.196, 0.5035], ["O", 0.3238, 0.0115, 0.2935], ["O", 0.9772, 0.5283, 0.7726], ["O", 0.9166, 0.595, 0.8879], ["O", 0.8255, 0.1231, 0.7162], ["Zn", 0.6531, 0.7969, 0.3249], ["Al", 0.1396, 0.9431, 0.3156], ["O", 0.8379, 0.5292, 0.3284], ["O", 0.8025, 0.2637, 0.3192], ["O", 0.6446, 0.7741, 0.4], ["Al", 0.7022, 0.0852, 0.3376], ["O", 0.6926, 0.1274, 0.6406], ["O", 0.5256, 0.9645, 0.5611], ["Zn", 0.9562, 0.5284, 0.6416], ["O", 0.9851, 0.2735, 0.7896], ["O", 0.7943, 0.6395, 0.4417], ["O", 0.7744, 0.7596, 0.7271], ["O", 0.4595, 0.6904, 0.7123], ["Zn", 0.9544, 0.8145, 0.4278], ["O", 0.2496, 0.1915, 0.6266], ["O", 0.2392, 0.457, 0.5114], ["O", 0.9697, 0.9264, 0.6503], ["O", 0.2473, 0.7259, 0.3241], ["Al", 0.6178, 0.2859, 0.7979], ["Al", 0.6196, 0.6069, 0.4244], ["O", 0.3471, 0.3044, 0.3071], ["Zn", 0.8232, 0.3604, 0.5444], ["O", 0.5404, 0.9401, 0.3219], ["O", 0.4878, 0.1247, 0.6803], ["Al", 0.06, 0.3599, 0.6316], ["O", 0.7914, 0.9974, 0.3143], ["Al", 0.733, 0.3665, 0.354], ["Al", 0.1355, 0.013, 0.7811], ["Al", 0.6795, 0.02, 0.5214], ["O", 0.7548, 0.4075, 0.8369], ["O", 0.3839, 0.914, 0.8909], ["Al", 0.3809, 0.8882, 0.297], ["O", 0.5617, 0.2319, 0.3456], ["O", 0.7881, 0.6974, 0.8288], ["Al", 0.3566, 0.3778, 0.6308], ["O", 0.7275, 0.0102, 0.8153], ["Al", 0.8103, 0.0602, 0.6501], ["O", 0.4161, 0.3932, 0.6924], ["O", 0.7844, 0.9539, 0.4845], ["Al", 0.4095, 0.8226, 0.7022], ["O", 0.2812, 0.9521, 0.5134], ["O", 0.0428, 0.5045, 0.2533], ["Al", 0.4204, 0.3519, 0.8639], ["Al", 0.9799, 0.3741, 0.2979], ["O", 0.5668, 0.5011, 0.3716], ["O", 0.9595, 0.5205, 0.4965], ["Al", 0.1231, 0.3428, 0.3951], ["Al", 0.5132, 0.0699, 0.6181], ["Al", 0.8723, 0.8085, 0.7824], ["Al", 0.8347, 0.2511, 0.4421], ["Al", 0.1985, 0.0483, 0.5117], ["O", 0.2717, 0.4397, 0.7754], ["O", 0.5068, 0.1925, 0.5816], ["Al", 0.8545, 0.9123, 0.5382], ["O", 0.7369, 0.0896, 0.4042], ["Al", 0.0649, 0.6897, 0.7377], ["O", 0.0458, 0.0178, 0.5516], ["O", 0.5221, 0.1062, 0.819], ["Al", 0.9204, 0.3508, 0.7439], ["Al", 0.8948, 0.6986, 0.3139], ["Al", 0.8042, 0.4965, 0.4677], ["O", 0.2942, 0.493, 0.3696], ["O", 0.0403, 0.8261, 0.7617], ["O", 0.0939, 0.0586, 0.2835], ["O", 0.0865, 0.9927, 0.4565], ["O", 0.0358, 0.1575, 0.3746], ["O", 0.6898, 0.65, 0.6451], ["O", 0.5325, 0.9108, 0.4744], ["O", 0.4182, 0.2022, 0.8953], ["Al", 0.2133, 0.6019, 0.3716], ["Al", 0.6644, 0.9179, 0.4342], ["Al", 0.5593, 0.966, 0.8033], ["O", 0.491, 0.4435, 0.5828], ["O", 0.9587, 0.6637, 0.6811], ["O", 0.5734, 0.4833, 0.8904], ["O", 0.2563, 0.3166, 0.2094], ["Al", 0.4248, 0.4757, 0.3376], ["O", 0.2376, 0.2902, 0.4293], ["O", 0.6743, 0.8803, 0.6597], ["O", 0.6811, 0.4097, 0.5173], ["Al", 0.0722, 0.0743, 0.6155], ["H", 0.4238, 0.6297, 0.2717], ["H", 0.3288, 0.8248, 0.2038], ["H", 0.1868, 0.3192, 0.1883], ["H", 0.6942, 0.6508, 0.2681], ["H", 0.4923, 0.2329, 0.9199], ["H", 0.3817, 0.7882, 0.8493], ["H", 0.3558, 0.8831, 0.9248], ["H", 0.9859, 0.6796, 0.9045]]}, "structure_after_r2scan": {"lattice_angstrom": [[10.97, 0.0, 0.0], [-5.485, 9.5, 0.0], [0.0, 0.0, 26.74]], "sites_fractional": [["W", 0.247, 0.684, 0.0605], ["S", 0.9147, 0.3515, 0.0013], ["S", 0.9146, 0.3509, 0.1189], ["W", 0.4142, 0.0188, 0.0605], ["S", 0.0815, 0.6849, 0.0017], ["S", 0.0807, 0.6843, 0.1194], ["W", 0.248, 0.1849, 0.0603], ["S", 0.9148, 0.8508, 0.0015], ["S", 0.9144, 0.8514, 0.119], ["W", 0.4149, 0.5181, 0.0604], ["S", 0.0815, 0.1846, 0.0012], ["S", 0.0802, 0.1836, 0.1186], ["W", 0.5827, 0.8512, 0.0609], ["S", 0.2481, 0.5183, 0.0015], ["S", 0.2475, 0.5179, 0.1187], ["W", 0.5813, 0.3518, 0.0598], ["S", 0.2473, 0.0177, 0.0018], ["S", 0.2477, 0.0185, 0.1194], ["W", 0.7479, 0.6844, 0.0603], ["S", 0.4137, 0.3518, 0.0016], ["S", 0.4158, 0.3514, 0.1187], ["W", 0.9145, 0.0178, 0.06], ["S", 0.5814, 0.6848, 0.0017], ["S", 0.5816, 0.6839, 0.1194], ["W", 0.7484, 0.1847, 0.0601], ["S", 0.4157, 0.851, 0.0031], ["S", 0.4146, 0.8518, 0.119], ["W", 0.9147, 0.5179, 0.0603], ["S", 0.5811, 0.1843, 0.0014], ["S", 0.5818, 0.1856, 0.1187], ["W", 0.0813, 0.8512, 0.0606], ["S", 0.7485, 0.5184, 0.0014], ["S", 0.7477, 0.5175, 0.1189], ["W", 0.081, 0.3509, 0.06], ["S", 0.7477, 0.0173, 0.0015], ["S", 0.7492, 0.0189, 0.1191], ["Al", 0.6278, 0.1249, 0.7064], ["O", 0.2107, 0.008, 0.8327], ["Al", 0.1122, 0.5277, 0.481], ["Al", 0.4961, 0.3122, 0.5429], ["Al", 0.9599, 0.0919, 0.3121], ["Al", 0.1264, 0.6768, 0.2667], ["O", 0.3239, 0.2364, 0.5113], ["O", 0.4921, 0.5223, 0.473], ["O", 0.4876, 0.686, 0.5816], ["O", 0.7429, 0.9737, 0.5746], ["Al", 0.8563, 0.752, 0.6694], ["Al", 0.1883, 0.2493, 0.2647], ["O", 0.1972, 0.6419, 0.4316], ["Al", 0.7297, 0.5491, 0.8642], ["O", 0.2329, 0.4498, 0.6145], ["O", 0.9711, 0.8472, 0.3538], ["Zn", 0.3314, 0.161, 0.6831], ["O", 0.2428, 0.3174, 0.8616], ["O", 0.4773, 0.6223, 0.2932], ["O", 0.046, 0.7786, 0.2763], ["O", 0.4211, 0.8751, 0.6404], ["Al", 0.3818, 0.1743, 0.3292], ["O", 0.2277, 0.7261, 0.7284], ["O", 0.7557, 0.7296, 0.2834], ["Al", 0.3438, 0.3386, 0.7542], ["O", 0.7633, 0.733, 0.5467], ["Al", 0.3219, 0.3842, 0.4804], ["O", 0.5234, 0.9611, 0.7382], ["O", 0.0827, 0.4743, 0.8563], ["O", 0.9521, 0.9908, 0.7861], ["O", 0.7647, 0.3682, 0.4184], ["O", 0.0332, 0.2581, 0.2805], ["Al", 0.8609, 0.0843, 0.7788], ["Al", 0.5571, 0.8618, 0.6049], ["O", 0.4721, 0.3333, 0.7985], ["O", 0.2574, 0.6905, 0.5341], ["Al", 0.3655, 0.8677, 0.5133], ["Al", 0.1385, 0.1166, 0.4071], ["Al", 0.3584, 0.039, 0.8619], ["O", 0.2303, 0.07, 0.3663], ["O", 0.0087, 0.3437, 0.4458], ["Al", 0.615, 0.6239, 0.5803], ["O", 0.9576, 0.4152, 0.5923], ["O", 0.9997, 0.4054, 0.6872], ["O", 0.2257, 0.1542, 0.7429], ["O", 0.9745, 0.1704, 0.6288], ["Al", 0.9416, 0.4923, 0.8396], ["Al", 0.1394, 0.3684, 0.8281], ["O", 0.7113, 0.275, 0.7476], ["O", 0.3009, 0.7898, 0.238], ["O", 0.4114, 0.7834, 0.818], ["O", 0.0452, 0.4395, 0.3548], ["Zn", 0.3197, 0.6262, 0.7704], ["Al", 0.3061, 0.5766, 0.5611], ["Al", 0.6139, 0.7218, 0.6913], ["O", 0.7559, 0.1947, 0.5023], ["O", 0.3139, 0.0127, 0.2919], ["O", 0.9652, 0.5206, 0.7724], ["O", 0.9142, 0.601, 0.8847], ["O", 0.8147, 0.1219, 0.7173], ["Zn", 0.6429, 0.7976, 0.3232], ["Al", 0.1289, 0.9454, 0.3132], ["O", 0.8282, 0.5306, 0.3271], ["O", 0.7909, 0.2636, 0.3177], ["O", 0.6329, 0.7747, 0.3987], ["Al", 0.693, 0.085, 0.3362], ["O", 0.6799, 0.1258, 0.6414], ["O", 0.5133, 0.9641, 0.5606], ["Zn", 0.9431, 0.5207, 0.6426], ["O", 0.975, 0.2675, 0.7903], ["O", 0.7824, 0.6394, 0.4402], ["O", 0.765, 0.7567, 0.7258], ["O", 0.4508, 0.6888, 0.7122], ["Zn", 0.9405, 0.8154, 0.4251], ["O", 0.2357, 0.1893, 0.6258], ["O", 0.2258, 0.4552, 0.5109], ["O", 0.9641, 0.9201, 0.6493], ["O", 0.2343, 0.7268, 0.3239], ["Al", 0.6072, 0.2792, 0.7997], ["Al", 0.6071, 0.6074, 0.4234], ["O", 0.3363, 0.3048, 0.3062], ["Zn", 0.8135, 0.3602, 0.5434], ["O", 0.5297, 0.9407, 0.3217], ["O", 0.4725, 0.1193, 0.6803], ["Al", 0.048, 0.3548, 0.6309], ["O", 0.7816, 0.998, 0.312], ["Al", 0.7226, 0.3675, 0.3527], ["Al", 0.124, 0.0077, 0.781], ["Al", 0.6666, 0.0187, 0.5203], ["O", 0.7461, 0.4008, 0.8385], ["O", 0.3404, 0.8928, 0.8932], ["Al", 0.3698, 0.8886, 0.2971], ["O", 0.5507, 0.2347, 0.3445], ["O", 0.7709, 0.6892, 0.8271], ["Al", 0.345, 0.3753, 0.6302], ["O", 0.715, 0.0032, 0.8152], ["Al", 0.7979, 0.0603, 0.6515], ["O", 0.4044, 0.3877, 0.692], ["O", 0.7729, 0.9546, 0.4829], ["Al", 0.3975, 0.8185, 0.7018], ["O", 0.2692, 0.9516, 0.5127], ["O", 0.0323, 0.5053, 0.2519], ["Al", 0.412, 0.3472, 0.8646], ["Al", 0.9681, 0.3745, 0.2964], ["O", 0.556, 0.5033, 0.3703], ["O", 0.9471, 0.519, 0.4956], ["Al", 0.1107, 0.3418, 0.3937], ["Al", 0.5008, 0.0678, 0.6177], ["Al", 0.8604, 0.8023, 0.7815], ["Al", 0.822, 0.2503, 0.441], ["Al", 0.1849, 0.0464, 0.5104], ["O", 0.2624, 0.4345, 0.7759], ["O", 0.4931, 0.1916, 0.5825], ["Al", 0.8408, 0.911, 0.5364], ["O", 0.7258, 0.0897, 0.4029], ["Al", 0.0528, 0.6827, 0.7378], ["O", 0.0319, 0.0155, 0.5503], ["O", 0.5123, 0.0996, 0.8221], ["Al", 0.9075, 0.3411, 0.7437], ["Al", 0.8831, 0.6994, 0.3119], ["Al", 0.7917, 0.4963, 0.4668], ["O", 0.2823, 0.4922, 0.368], ["O", 0.0296, 0.8198, 0.7625], ["O", 0.0864, 0.0628, 0.2801], ["O", 0.0748, 0.9918, 0.4547], ["O", 0.0254, 0.1574, 0.3721], ["O", 0.6794, 0.6484, 0.6436], ["O", 0.5199, 0.9102, 0.4735], ["O", 0.4099, 0.1972, 0.8968], ["Al", 0.2014, 0.6007, 0.3706], ["Al", 0.652, 0.9182, 0.433], ["Al", 0.5466, 0.9595, 0.8035], ["O", 0.4782, 0.4411, 0.582], ["O", 0.9458, 0.6567, 0.6817], ["O", 0.5668, 0.4762, 0.8914], ["O", 0.2601, 0.3462, 0.2118], ["Al", 0.4139, 0.4764, 0.3362], ["O", 0.2245, 0.2897, 0.4285], ["O", 0.6651, 0.8799, 0.6592], ["O", 0.6685, 0.4073, 0.5165], ["Al", 0.059, 0.0695, 0.6145], ["H", 0.4181, 0.6272, 0.2677], ["H", 0.3219, 0.8276, 0.2045], ["H", 0.2021, 0.3774, 0.1957], ["H", 0.6815, 0.6507, 0.2658], ["H", 0.4912, 0.235, 0.9185], ["H", 0.3611, 0.7792, 0.8488], ["H", 0.3864, 0.8928, 0.9237], ["H", 0.986, 0.6937, 0.8949]]}, "definitions": "The barrier for holes is the channel's valence edge less the insulator's, and that for electrons is the insulator's conduction edge less the channel's. By our own rule, the glass's valence edge passes over one filled level for every 20 anions, which in oxides usually puts it 0.2 to 0.7 eV under the highest, and with nitrogen can put it further. Its conduction edge passes over up to as many empty levels that are spread over fewer than ten atoms.", "run_times": ["r²SCAN and HSE06 on the channel in our DFT code, 2 runs (3 to 12 atoms): 22 to 28 s each on 16 vCPUs (AMD EPYC, Intel Xeon).", "melt, quench and vibrations of the glass with PET-MAD, 6 runs (125 atoms): 2,875 to 2,987 s each on 4 vCPUs (AMD EPYC).", "r²SCAN relaxation of the glass in our DFT code, 6 runs (125 atoms): 141 to 419 s each on 16 vCPUs (AMD EPYC, Intel Xeon).", "levels of the glass in our DFT code, once with HSE06 and twice with dielectric-dependent PBE0, 6 runs (125 atoms): 167 to 326 s each on 16 vCPUs (AMD EPYC, Intel Xeon).", "melt and quench of the film with PET-MAD, 16 runs (149 atoms): 845 to 3,243 s each on 4 vCPUs (AMD EPYC, Intel Xeon).", "relaxation of the sheet on the film with PET-MAD and D3, 16 runs (185 atoms): 452 to 925 s each on 4 vCPUs (AMD EPYC).", "r²SCAN+rVV10 relaxation of the stack in our DFT code, 16 runs (185 atoms): 41 to 260 s each on 16 vCPUs (AMD EPYC, Intel Xeon)."]}